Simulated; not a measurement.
{"formula": "Fe2O3", "space_group": "R-3c", "property": "phonon spectrum", "method": {"name": "harmonic phonons by finite displacements in r²SCAN+U", "program": "The DFT code for the forces and phonopy 4.13 for the interpolation, with our own scripts for the force constants and sums", "known_error": "In our tests of r²SCAN on magnetic insulators, mostly with a U, the highest optical frequency at Γ, without any longitudinal shift, was typically 1% from the measured one and at worst 35% (17 crystals), and the entropy, which lacks the spins' part, up to 22% too low (4)."}, "notes": ["The force constants are from frozen waves at 4 distinct wavevectors, on a superlattice that is at least 10 Å across.", "The LO–TO splitting is from Born charges and ε∞ found by perturbation theory with PBEsol+U, on the crystal as relaxed in PBEsol+U, so the longitudinal modes and the highest frequency are less sure than the rest.", "The sums over the modes are given whether or not the crystal survives to each temperature, and leave out anharmonicity, thermal expansion and the spins' part.", "An instability between the calculated wavevectors could be missed, as could a weak one to a uniform strain.", "The Debye temperature is that of a Debye spectrum with the same mean frequency, and can lie far from the usual one, which rests on the sound waves.", "The dispersion's lines are in the reciprocal axes of the conventional cell, and run from Γ up to the wave that doubles the primitive cell. A point with * is interpolated, which is least sure for the lowest branches, and can make a real mode imaginary. At ζ = 0 the longitudinal modes have their shift for that direction.", "Wavevectors q are in the reciprocal axes of the conventional cell.", "The remaining notes are on the crystal's structure and ground state.", "In our tests on oxides, the gap in r²SCAN with a U missed measured ones by 0.5 eV on average, and was about as often too wide as too narrow.", "r²SCAN+U can choose the wrong magnetic order, or give one to a crystal that really has none."], "values": {"has_imaginary_modes": false, "highest_frequency_cm-1": 668, "optical_frequencies_at_gamma_cm-1": [174, 227, 234, 234, 246, 246, 292, 292, 294, 294, 301, 301, 301, 351, 410, 411, 411, 431, 431, 492, 515, 515, 523, 578, 603, 603, 661], "frequencies_at_zone_boundary_cm-1": {"q = (0, 1/2, 1)": [123, 155, 159, 168, 191, 195, 205, 219, 254, 259, 286, 301, 313, 329, 353, 361, 363, 371, 410, 421, 435, 460, 505, 507, 521, 543, 582, 636, 638, 655], "q = (1/2, 0, 1/2)": [135, 135, 144, 144, 172, 172, 267, 267, 276, 276, 292, 292, 310, 310, 323, 323, 380, 380, 407, 407, 438, 438, 498, 498, 524, 524, 635, 635, 652, 652], "q = (0, 0, 3/2)": [139, 139, 139, 139, 181, 181, 254, 254, 283, 283, 283, 283, 326, 326, 326, 326, 393, 393, 407, 407, 407, 407, 549, 549, 561, 561, 561, 561, 661, 661]}, "dispersion_cm-1": {"(ζ, 0, 0)": {"ζ = 0": [0, 0, 0, 174, 227, 234, 235, 246, 246, 292, 292, 294, 301, 301, 301, 351, 365, 410, 411, 411, 431, 491, 492, 515, 523, 578, 603, 603, 624, 661], "ζ = 3/4*": [103, 132, 158, 171, 180, 203, 223, 235, 266, 282, 291, 296, 310, 328, 334, 335, 369, 378, 402, 425, 438, 453, 496, 523, 528, 540, 603, 606, 648, 664], "ζ = 3/2": [123, 155, 159, 168, 191, 195, 205, 219, 254, 259, 286, 301, 313, 329, 353, 361, 363, 371, 410, 421, 435, 460, 505, 507, 521, 543, 582, 636, 638, 655]}, "(ζ, ζ, 0)": {"ζ = 0": [0, 0, 0, 174, 227, 234, 235, 246, 246, 292, 292, 294, 301, 301, 301, 351, 365, 410, 411, 411, 431, 491, 492, 515, 523, 578, 603, 603, 624, 661], "ζ = 1/3*": [125, 143, 152, 164, 172, 193, 205, 232, 274, 283, 291, 296, 318, 327, 328, 351, 375, 380, 406, 410, 435, 439, 505, 510, 512, 522, 623, 639, 641, 654], "ζ = 1/2": [123, 155, 159, 168, 191, 195, 205, 219, 254, 259, 286, 301, 313, 329, 353, 361, 363, 371, 410, 421, 435, 460, 505, 507, 521, 543, 582, 636, 638, 655]}, "(0, 0, ζ)": {"ζ = 0": [0, 0, 0, 174, 227, 234, 234, 246, 246, 292, 292, 294, 294, 301, 301, 351, 395, 410, 411, 411, 431, 431, 492, 515, 515, 578, 603, 603, 620, 661], "ζ = 3/4*": [76, 76, 138, 173, 192, 192, 216, 269, 269, 288, 288, 305, 305, 320, 321, 321, 389, 400, 400, 407, 429, 429, 514, 529, 529, 570, 591, 591, 635, 667], "ζ = 3/2": [139, 139, 139, 139, 181, 181, 254, 254, 283, 283, 283, 283, 326, 326, 326, 326, 393, 393, 407, 407, 407, 407, 549, 549, 561, 561, 561, 561, 661, 661]}}, "density_of_states": {"bin_width_cm-1": 40, "percent_of_modes": [0, 1, 2, 8, 8, 6, 7, 13, 9, 7, 9, 4, 7, 6, 2, 5, 6]}, "mean_frequency_cm-1": 363, "mean_frequency_by_element_cm-1": {"Fe": 249, "O": 439}, "debye_temperature_of_the_mean_frequency_K": 697, "widest_gap_cm-1": 0, "zero_point_energy_meV_per_atom": 67.5, "vibrational_free_energy_meV_per_atom": {"50 K": 67, "100 K": 67, "200 K": 60, "298 K": 46, "600 K": -33, "1000 K": -193}, "vibrational_entropy_J_per_K_mol_atoms": {"50 K": 0.5, "100 K": 3.0, "200 K": 10.2, "298 K": 17.0, "600 K": 32.0, "1000 K": 44.2}, "isochoric_heat_capacity_J_per_K_mol_atoms": {"50 K": 1.5, "100 K": 6.4, "200 K": 14.8, "298 K": 19.1, "600 K": 23.2, "1000 K": 24.3}, "isochoric_specific_heat_at_298_K_J_per_g_K": 0.598, "mean_on_site_force_constant_N_per_m": {"Fe": 244, "O": 200}, "rms_displacement_along_one_axis_at_298_K_Å": {"Fe": 0.063, "O": 0.07}, "rms_displacement_along_one_axis_at_0_K_Å": {"Fe": 0.038, "O": 0.053}, "rms_displacement_by_axis_at_298_K_Å": {"Fe": {"c": 0.066, "perpendicular to c": 0.062}, "O": {"c": 0.073, "perpendicular to c": 0.068}}}, "measured": ["The measured heat capacity is 20.78 J/(K·mol of atoms), at 298.15 K, from a thermochemical table (quoted by the CRC Handbook of Chemistry and Physics, 2000).", "The measured standard entropy is 17.46 ± 0.4 J/(K·mol of atoms), at 298.15 K, from the measured heat capacity (Snow et al., The Journal of Chemical Thermodynamics, 2010).", "The measured highest Raman-active phonon that isn't an LO mode is 614 cm⁻¹, by Raman spectroscopy, on a powder (Kirik et al., Materials, 2023).", "A measured heat capacity is at constant pressure, and so tends to lie above one at constant volume. It also includes any share of the spins and of the conduction electrons.", "A measured entropy includes any share of the spins and of the conduction electrons, and what expansion adds, which a value at a fixed volume leaves out.", "A measured frequency includes anharmonicity, which a harmonic one leaves out, and a mode that the measurement doesn't see can lie higher.", "Measured: Debye temperature 660 K (calorimetric, low-temperature limit).", "Measured: Debye temperature 660 K (hematite, from elastic constants).", "Measured: heat capacity 103.85 J/(mol K) (haematite, 298 K).", "Measured: heat capacity 104.6 J/(mol K) (298 K).", "Measured: highest zone-centre phonon 614 cm⁻¹ (corundum-type alpha, powder, Raman).", "Measured: highest zone-centre phonon 610 cm⁻¹ (corundum-type alpha, powder, Raman spectroscopy).", "Measured: standard entropy 17.5 J/(K·mol of atoms) (α, 298 K).", "Measured: standard entropy 87.4 J/(mol K) (298.15 K, evaluated compilation).", "Measured: standard entropy 87.4 J/(mol K) (hematite, 298 K, internally consistent dataset, optimised value)."], "structure": {"cell": {"a": 5.048, "c": 13.785}, "sites": [["Fe", "12c", 0, 0, 0.145], ["O", "18e", 0.3055, 0, 0.25]], "relaxed_in": "r²SCAN+U (U = 2.5 eV on Fe)", "starting_structure": "a measured one from the Crystallography Open Database"}, "ground_state": {"method": "r²SCAN+U", "program": "dft", "energy_above_hull_meV_per_atom": 0, "magnetic_order": "antiferromagnetic"}, "notes_on_the_results": {"notes": ["The optical frequencies at Γ are without the shift of the longitudinal modes, which takes none above the highest.", "The zone's boundary is listed only where a wave doubles the cell. The softest mode there has 86% of its kinetic energy on Fe and 14% on O. Fe moves furthest.", "The spectrum has no gap wider than 6 cm⁻¹.", "The forces are those of its calculated antiferromagnetic order at 0 K."]}, "run_times": {"this_property": ["r²SCAN+U single point (10 atoms, 6×6×6 k-mesh, spin-polarised): 15 s on 4 vCPUs (AMD EPYC).", "r²SCAN+U single point, 25 runs (spin-polarised): from 13 s (10 atoms, 6×6×6 k-mesh) to 29 s (20 atoms, 108 k-points) on 16 vCPUs (AMD EPYC), summing to 8.7 min.", "PBEsol+U single point, 2 runs (10 atoms, spin-polarised): 5 s (108 k-points) and 8 s (432 k-points) on 4 vCPUs.", "PBEsol+U relaxation (10 atoms, 108 k-points, spin-polarised, 6 steps): 9 s on 4 vCPUs (Intel Xeon Platinum 8488C).", "PBEsol+U single point with band energies, 3 runs (10 atoms, 432 k-points, spin-polarised): from 9 s (bands at 61 k-points) to 74 s (bands at 94 k-points) on 4 vCPUs, summing to 97 s.", "PBEsol+U DFPT permittivity and Born charges with their ground state (10 atoms, 162 k-points, 648-point k-mesh for the field's response in a reduced basis, spin-polarised): 2.7 min on 16 vCPUs (AMD EPYC).", "phonopy, phonon spectrum and thermal properties from given force constants (10 atoms): 4 s on 4 vCPUs (AMD EPYC).", "phonopy, phonon density of states from given force constants (10 atoms): 3 s on 4 vCPUs (AMD EPYC).", "phonopy, phonon dispersion from given force constants (10 atoms): 1 s on 4 vCPUs (AMD EPYC).", "Together these used 3.2 vCPU-hours."]}}